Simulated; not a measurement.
{"formula": "Ba4Te2SeS", "space_group": "P2/m", "property": "spin–orbit splittings at the band edges", "method": {"name": "r²SCAN with spin–orbit coupling", "program": "dft", "known_error": "In our tests on 11 semiconductors with no atom heavier than tellurium, r²SCAN's split-off energies were typically 5% under the measured ones (in Carrier and Wei, arXiv:cond-mat/0403409), while its gaps are usually too narrow, and its spin splittings have had only one test against measurement (Sakano et al., arXiv:1205.3005)."}, "notes": ["The bands, and so the gap, were made self-consistent with spin–orbit coupling, with no atom moved.", "The crystal has an inversion, which with time reversal keeps every level twofold, so no band's spins are split.", "Coordinates of k are in the reciprocal axes of the conventional cell.", "The remaining notes are on the crystal's structure and ground state.", "The gap in r²SCAN+rVV10 is typically 20 to 30% too narrow, by our tests.", "With spin–orbit coupling a gap in r²SCAN+rVV10 is usually too narrow, so it needn't be nearer the real one than the gap without."], "structure": {"cell": {"a": 8.259, "b": 4.767, "c": 8.297, "beta": 109.37}, "sites": [["Ba", "2m", 0.2479, 0, 0.7322], ["Ba", "2n", 0.2603, 0.5, 0.27], ["Te", "1a", 0, 0, 0], ["Te", "1e", 0.5, 0.5, 0], ["Se", "1f", 0, 0.5, 0.5], ["S", "1g", 0.5, 0, 0.5]], "relaxed_in": "r²SCAN+rVV10", "starting_structure": "a calculated one from the Alexandria database"}, "values": {"r²SCAN_gap_without_the_coupling_eV": 1.96, "r²SCAN_gap_with_the_coupling_eV": 1.74, "valence_top_at": "Γ", "conduction_bottom_at": "zone-boundary point k = (0.5, 0.5, −0.5)", "valence_spin_splitting_meV": 0, "valence_spin_splitting_coefficient_α_eV_Å": 0, "conduction_spin_splitting_meV": 0, "conduction_spin_splitting_coefficient_α_eV_Å": 0}, "ground_state": {"method": "r²SCAN+rVV10", "program": "dft", "energy_above_hull_meV_per_atom": 24, "magnetic_order": "none"}, "notes_on_the_results": {"notes": ["Without the coupling, neither edge is a threefold level that lies clear of the other bands, so no split-off energy is given."]}, "run_times": {"this_property": ["r²SCAN single point, 2 runs (8 atoms): 9 s (32 k-points) and 15 s (120 k-points) on 4 vCPUs (AMD EPYC).", "r²SCAN single point with band energies (8 atoms, 32 k-points, bands at 94 k-points): 10 s on 16 vCPUs (AMD EPYC).", "r²SCAN single point with band energies (8 atoms, 32 k-points, bands at 23 k-points): 15 s on 4 vCPUs (AMD EPYC).", "r²SCAN+SOC single point with band energies (8 atoms, 32 k-points, with a search for the band edges over many further k-points): 16 s on 16 vCPUs (AMD EPYC).", "Together these used 9.5 vCPU-minutes."]}}